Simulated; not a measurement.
{"formula": "CaMgAuIn", "space_group": "C2/m", "property": "plasma frequency and Fermi velocity", "method": {"name": "r²SCAN", "program": "The DFT code and BoltzTraP2 26.3.1", "known_error": "In our tests on 28 metals, its plasma frequencies missed the measured ones by 13% in the median and were mostly too high, most of all in the magnets Fe and FeSn, at 1.7 and 2.6 times the measured."}, "notes": ["BoltzTraP2 interpolated the bands from 6641 irreducible k-points. The sums over the Fermi surface are at 300 K, without spin–orbit coupling. The plasma frequency is Drude's, unscreened. All electrons are taken to have one mean free path λ, which isn't calculated. Correlations that make electrons heavier are left out."], "structure": {"cell": {"a": 10.522, "b": 4.524, "c": 7.994, "beta": 91.19}, "sites": [["Ca", "4i", 0.0629, 0, 0.2552], ["Mg", "4i", 0.3455, 0, 0.0586], ["Au", "4i", 0.2251, 0, 0.7545], ["In", "4i", 0.3578, 0, 0.4451]], "relaxed_in": "r²SCAN", "starting_structure": "a calculated one from the Open Quantum Materials Database"}, "values": {"plasma_frequency_eV": 4.21, "rms_fermi_velocity_1e5_m_per_s": 6.26, "resistivity_times_mean_free_path_1e-16_ohm_m2": 19.0, "lowest_plasma_frequency_eV": 3.75, "highest_plasma_frequency_eV": 4.54, "resistivity_times_mean_free_path_along_best_axis_1e-16_ohm_m2": 16.9, "resistivity_times_mean_free_path_along_worst_axis_1e-16_ohm_m2": 22.7}, "ground_state": {"method": "r²SCAN", "program": "dft", "energy_above_hull_meV_per_atom": 40, "magnetic_order": "none"}, "notes_on_the_results": {"notes": ["The plasma frequency is 4.54 eV at 9° from c, 4.29 along b and 3.75 at 9° from the normal to the bc plane, with a root mean square of 4.21. On their own k-mesh, these sums have 0.41 states per eV and atom at the Fermi level.", "The resistivity times λ is 16.9 × 10⁻¹⁶ Ω m² at 9° from c, 18.2 along b and 22.7 at 9° from the normal to the bc plane, with a harmonic mean of 19.0."]}, "run_times": {"this_property": ["r²SCAN single point with band energies, 13 runs (8 atoms, 240 k-points): from 15 s (bands at 105 k-points) to 52 s (bands at 1,660 k-points) on 16 vCPUs (Intel Xeon), summing to 8.0 min.", "BoltzTraP2, band interpolation and Boltzmann transport, 4 runs (8 atoms, 5 bands): from 7 s (105 irreducible k-points) to 35 s (2,360 irreducible k-points) on 4 vCPUs (AMD EPYC), summing to 59 s.", "BoltzTraP2, band interpolation and Boltzmann transport (8 atoms, 5 bands, 6,641 irreducible k-points): 1.8 min on 32 vCPUs (AMD EPYC).", "Together these used 3.1 vCPU-hours."]}}